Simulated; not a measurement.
{"formula": "Ni3Fe4(PO4)6", "space_group": "P-1", "property": "infrared spectrum", "method": {"name": "r²SCAN+U (U = 2.4 eV on Ni and 2.5 eV on Fe), from the harmonic vibrations at Γ and the Born charges, with those charges from Berry phases, and with the electronic permittivity in HSE06", "program": "dft", "known_error": "In our tests of r²SCAN on 200 measured infrared and Raman lines of 41 crystals, half of the frequencies were within 1.6% and nine in ten within 7%, soft ones worst, but no intensity was compared with a measurement; none of those tests was on a magnet."}, "notes": ["In our tests HSE06's electronic permittivity was 5% below the measured one in MnO, and 7 to 25% below PBEsol+U's in four oxides.", "By symmetry, the optical modes are 54Ag, seen in Raman spectra alone; and 54Au, seen in infrared spectra alone.", "Only a few kinds of bond are examined in naming a mode's motion, so it may also stretch others.", "The lines are at their harmonic, transverse frequencies. Stability away from Γ wasn't calculated. Intensities are areas, averaged over directions and for a mole of the formula as it's written. A relative one has the largest as 100, and is null where symmetry forbids the line. Only the main shares of the kinetic energy are given.", "The remaining notes are on the crystal's structure and ground state.", "In our tests on oxides, the gap in r²SCAN with a U missed measured ones by 0.5 eV on average, and was about as often too wide as too narrow.", "r²SCAN+U can choose the wrong magnetic order, or give one to a crystal that really has none."], "caution": "Some of these results are doubtful; see the notes after them.", "structure": {"cell": {"a": 6.327, "b": 7.929, "c": 9.201, "alpha": 104.43, "beta": 108.68, "gamma": 101.24}, "sites": [["Ni", "1a", 0, 0, 0], ["Ni", "2i", 0.2663, 0.8023, 0.2738], ["Fe", "2i", 0.0489, 0.7253, 0.5256], ["Fe", "2i", 0.3902, 0.4521, 0.1202], ["P", "2i", 0.0909, 0.5951, 0.8342], ["P", "2i", 0.2355, 0.1458, 0.7758], ["P", "2i", 0.3974, 0.2254, 0.375], ["O", "2i", 0.022, 0.1907, 0.6692], ["O", "2i", 0.0614, 0.552, 0.6534], ["O", "2i", 0.1177, 0.7876, 0.9246], ["O", "2i", 0.1269, 0.5331, 0.1624], ["O", "2i", 0.2139, 0.9467, 0.7096], ["O", "2i", 0.2347, 0.1939, 0.9508], ["O", "2i", 0.2468, 0.2696, 0.4695], ["O", "2i", 0.2733, 0.0395, 0.2367], ["O", "2i", 0.3066, 0.5338, 0.914], ["O", "2i", 0.3685, 0.7737, 0.5002], ["O", "2i", 0.4541, 0.3695, 0.2982], ["O", "2i", 0.4631, 0.2628, 0.778]], "relaxed_in": "r²SCAN+U (U = 2.4 eV on Ni and 2.5 eV on Fe)", "starting_structure": "a measured one from the Crystallography Open Database"}, "values": {"infrared_active_lines": 54, "strongest_line_cm-1": 915, "its_intensity_km_per_mol": 4986, "total_intensity_km_per_mol": 34515, "highest_polar_longitudinal_frequency_cm-1": 1249, "lines": [{"frequency_cm-1": 99, "symmetry": "Ag", "relative_intensity": null, "raman_active": true, "kinetic_energy": "Ni 42%, O 31%, Fe 18%"}, {"frequency_cm-1": 115, "symmetry": "Ag", "relative_intensity": null, "raman_active": true, "kinetic_energy": "O 46%, Ni 20%, Fe 20%"}, {"frequency_cm-1": 119, "symmetry": "Au", "relative_intensity": 2, "raman_active": false, "kinetic_energy": "O 56%, Ni 28%"}, {"frequency_cm-1": 119, "symmetry": "Ag", "relative_intensity": null, "raman_active": true, "kinetic_energy": "O 49%, Fe 24%, Ni 16%"}, {"frequency_cm-1": 124, "symmetry": "Au", "relative_intensity": 0, "raman_active": false, "kinetic_energy": "Ni 39%, O 29%, Fe 26%"}, {"frequency_cm-1": 134, "symmetry": "Ag", "relative_intensity": null, "raman_active": true, "kinetic_energy": "O 41%, Fe 23%, Ni 20%"}, {"frequency_cm-1": 137, "symmetry": "Ag", "relative_intensity": null, "raman_active": true, "kinetic_energy": "O 46%, Fe 31%"}, {"frequency_cm-1": 138, "symmetry": "Au", "relative_intensity": 1, "raman_active": false, "kinetic_energy": "O 50%, Ni 43%"}, {"frequency_cm-1": 140, "symmetry": "Au", "relative_intensity": 1, "raman_active": false, "kinetic_energy": "Ni 33%, Fe 32%, O 22%"}, {"frequency_cm-1": 153, "symmetry": "Ag", "relative_intensity": null, "raman_active": true, "kinetic_energy": "O 58%, Fe 34%"}, {"frequency_cm-1": 154, "symmetry": "Au", "relative_intensity": 4, "raman_active": false, "kinetic_energy": "Ni 52%, O 29%"}, {"frequency_cm-1": 158, "symmetry": "Au", "relative_intensity": 0, "raman_active": false, "kinetic_energy": "O 36%, Ni 31%, Fe 27%"}, {"frequency_cm-1": 161, "symmetry": "Ag", "relative_intensity": null, "raman_active": true, "kinetic_energy": "O 58%, Ni 17%, P 16%"}, {"frequency_cm-1": 175, "symmetry": "Ag", "relative_intensity": null, "raman_active": true, "kinetic_energy": "O 35%, Ni 31%, Fe 23%"}, {"frequency_cm-1": 175, "symmetry": "Au", "relative_intensity": 0, "raman_active": false, "kinetic_energy": "O 68%, P 17%"}, {"frequency_cm-1": 180, "symmetry": "Au", "relative_intensity": 2, "raman_active": false, "kinetic_energy": "Ni 41%, O 29%, Fe 22%"}, {"frequency_cm-1": 182, "symmetry": "Au", "relative_intensity": 2, "raman_active": false, "kinetic_energy": "Ni 42%, O 31%, Fe 19%"}, {"frequency_cm-1": 183, "symmetry": "Ag", "relative_intensity": null, "raman_active": true, "kinetic_energy": "O 45%, Fe 45%"}, {"frequency_cm-1": 188, "symmetry": "Ag", "relative_intensity": null, "raman_active": true, "kinetic_energy": "O 56%, Fe 29%"}, {"frequency_cm-1": 188, "symmetry": "Au", "relative_intensity": 0, "raman_active": false, "kinetic_energy": "O 54%, Ni 19%, Fe 19%"}, {"frequency_cm-1": 198, "symmetry": "Ag", "relative_intensity": null, "raman_active": true, "kinetic_energy": "O 52%, Fe 18%, P 17%"}, {"frequency_cm-1": 212, "symmetry": "Au", "relative_intensity": 4, "raman_active": false, "kinetic_energy": "O 39%, Ni 27%, Fe 20%"}, {"frequency_cm-1": 214, "symmetry": "Ag", "relative_intensity": null, "raman_active": true, "kinetic_energy": "O 77%"}, {"frequency_cm-1": 221, "symmetry": "Ag", "relative_intensity": null, "raman_active": true, "kinetic_energy": "O 52%, Fe 23%, P 15%"}, {"frequency_cm-1": 222, "symmetry": "Au", "relative_intensity": 2, "raman_active": false, "kinetic_energy": "O 63%, Fe 19%"}, {"frequency_cm-1": 229, "symmetry": "Ag", "relative_intensity": null, "raman_active": true, "kinetic_energy": "Fe 42%, O 42%"}, {"frequency_cm-1": 234, "symmetry": "Au", "relative_intensity": 4, "raman_active": false, "kinetic_energy": "O 79%"}, {"frequency_cm-1": 238, "symmetry": "Au", "relative_intensity": 3, "raman_active": false, "kinetic_energy": "Fe 39%, O 36%, Ni 20%"}, {"frequency_cm-1": 242, "symmetry": "Ag", "relative_intensity": null, "raman_active": true, "kinetic_energy": "O 80%"}, {"frequency_cm-1": 246, "symmetry": "Au", "relative_intensity": 5, "raman_active": false, "kinetic_energy": "O 73%"}, {"frequency_cm-1": 250, "symmetry": "Ag", "relative_intensity": null, "raman_active": true, "kinetic_energy": "O 49%, Fe 26%, P 16%"}, {"frequency_cm-1": 253, "symmetry": "Ag", "relative_intensity": null, "raman_active": true, "kinetic_energy": "O 82%", "motion": "turns PO₄ groups"}, {"frequency_cm-1": 258, "symmetry": "Ag", "relative_intensity": null, "raman_active": true, "kinetic_energy": "O 62%, Fe 27%"}, {"frequency_cm-1": 260, "symmetry": "Au", "relative_intensity": 11, "raman_active": false, "kinetic_energy": "O 58%, Fe 25%"}, {"frequency_cm-1": 262, "symmetry": "Au", "relative_intensity": 5, "raman_active": false, "kinetic_energy": "O 75%", "motion": "turns PO₄ groups"}, {"frequency_cm-1": 269, "symmetry": "Au", "relative_intensity": 11, "raman_active": false, "kinetic_energy": "O 66%, Fe 18%"}, {"frequency_cm-1": 273, "symmetry": "Ag", "relative_intensity": null, "raman_active": true, "kinetic_energy": "O 76%"}, {"frequency_cm-1": 282, "symmetry": "Au", "relative_intensity": 4, "raman_active": false, "kinetic_energy": "O 43%, Fe 35%"}, {"frequency_cm-1": 293, "symmetry": "Ag", "relative_intensity": null, "raman_active": true, "kinetic_energy": "O 43%, Fe 23%, Ni 20%"}, {"frequency_cm-1": 295, "symmetry": "Au", "relative_intensity": 14, "raman_active": false, "kinetic_energy": "O 60%, Ni 27%"}, {"frequency_cm-1": 304, "symmetry": "Au", "relative_intensity": 6, "raman_active": false, "kinetic_energy": "O 76%", "motion": "turns PO₄ groups"}, {"frequency_cm-1": 313, "symmetry": "Ag", "relative_intensity": null, "raman_active": true, "kinetic_energy": "O 77%"}, {"frequency_cm-1": 321, "symmetry": "Au", "relative_intensity": 5, "raman_active": false, "kinetic_energy": "O 66%"}, {"frequency_cm-1": 325, "symmetry": "Ag", "relative_intensity": null, "raman_active": true, "kinetic_energy": "O 59%, P 16%"}, {"frequency_cm-1": 325, "symmetry": "Au", "relative_intensity": 25, "raman_active": false, "kinetic_energy": "O 55%, Fe 31%"}, {"frequency_cm-1": 337, "symmetry": "Ag", "relative_intensity": null, "raman_active": true, "kinetic_energy": "O 63%"}, {"frequency_cm-1": 345, "symmetry": "Au", "relative_intensity": 14, "raman_active": false, "kinetic_energy": "O 57%, Fe 18%"}, {"frequency_cm-1": 358, "symmetry": "Ag", "relative_intensity": null, "raman_active": true, "kinetic_energy": "O 72%, Fe 15%"}, {"frequency_cm-1": 360, "symmetry": "Au", "relative_intensity": 10, "raman_active": false, "kinetic_energy": "O 61%, Fe 18%, P 16%", "motion": "stretches Fe–O"}, {"frequency_cm-1": 364, "symmetry": "Ag", "relative_intensity": null, "raman_active": true, "kinetic_energy": "O 60%, Fe 27%", "motion": "stretches Fe–O"}, {"frequency_cm-1": 378, "symmetry": "Ag", "relative_intensity": null, "raman_active": true, "kinetic_energy": "O 89%", "motion": "bends PO₄ groups"}, {"frequency_cm-1": 383, "symmetry": "Au", "relative_intensity": 8, "raman_active": false, "kinetic_energy": "O 84%"}, {"frequency_cm-1": 388, "symmetry": "Ag", "relative_intensity": null, "raman_active": true, "kinetic_energy": "O 76%, Fe 17%", "motion": "stretches Fe–O"}, {"frequency_cm-1": 393, "symmetry": "Au", "relative_intensity": 10, "raman_active": false, "kinetic_energy": "O 74%, Fe 16%", "motion": "stretches Fe–O"}, {"frequency_cm-1": 393, "symmetry": "Ag", "relative_intensity": null, "raman_active": true, "kinetic_energy": "O 72%"}, {"frequency_cm-1": 399, "symmetry": "Au", "relative_intensity": 10, "raman_active": false, "kinetic_energy": "O 79%, Fe 17%", "motion": "stretches Fe–O"}, {"frequency_cm-1": 414, "symmetry": "Ag", "relative_intensity": null, "raman_active": true, "kinetic_energy": "O 90%", "motion": "bends PO₄ groups"}, {"frequency_cm-1": 416, "symmetry": "Au", "relative_intensity": 0, "raman_active": false, "kinetic_energy": "O 92%", "motion": "bends PO₄ groups"}, {"frequency_cm-1": 441, "symmetry": "Au", "relative_intensity": 2, "raman_active": false, "kinetic_energy": "O 90%", "motion": "bends PO₄ groups"}, {"frequency_cm-1": 442, "symmetry": "Ag", "relative_intensity": null, "raman_active": true, "kinetic_energy": "O 95%", "motion": "bends PO₄ groups"}, {"frequency_cm-1": 464, "symmetry": "Ag", "relative_intensity": null, "raman_active": true, "kinetic_energy": "O 91%", "motion": "bends PO₄ groups"}, {"frequency_cm-1": 465, "symmetry": "Au", "relative_intensity": 2, "raman_active": false, "kinetic_energy": "O 90%", "motion": "bends PO₄ groups"}, {"frequency_cm-1": 481, "symmetry": "Au", "relative_intensity": 2, "raman_active": false, "kinetic_energy": "O 91%", "motion": "bends PO₄ groups"}, {"frequency_cm-1": 482, "symmetry": "Ag", "relative_intensity": null, "raman_active": true, "kinetic_energy": "O 95%", "motion": "bends PO₄ groups"}, {"frequency_cm-1": 512, "symmetry": "Ag", "relative_intensity": null, "raman_active": true, "kinetic_energy": "O 91%", "motion": "bends PO₄ groups"}, {"frequency_cm-1": 519, "symmetry": "Au", "relative_intensity": 2, "raman_active": false, "kinetic_energy": "O 82%", "motion": "bends PO₄ groups"}, {"frequency_cm-1": 541, "symmetry": "Au", "relative_intensity": 8, "raman_active": false, "kinetic_energy": "O 69%, P 27%", "motion": "bends PO₄ groups"}, {"frequency_cm-1": 544, "symmetry": "Ag", "relative_intensity": null, "raman_active": true, "kinetic_energy": "O 62%, P 34%", "motion": "bends PO₄ groups"}, {"frequency_cm-1": 553, "symmetry": "Au", "relative_intensity": 6, "raman_active": false, "kinetic_energy": "O 62%, P 32%", "motion": "bends PO₄ groups"}, {"frequency_cm-1": 560, "symmetry": "Au", "relative_intensity": 2, "raman_active": false, "kinetic_energy": "O 68%, P 27%", "motion": "bends PO₄ groups"}, {"frequency_cm-1": 561, "symmetry": "Ag", "relative_intensity": null, "raman_active": true, "kinetic_energy": "O 71%, P 25%", "motion": "bends PO₄ groups"}, {"frequency_cm-1": 573, "symmetry": "Ag", "relative_intensity": null, "raman_active": true, "kinetic_energy": "O 68%, P 28%", "motion": "bends PO₄ groups"}, {"frequency_cm-1": 574, "symmetry": "Au", "relative_intensity": 5, "raman_active": false, "kinetic_energy": "O 72%, P 25%", "motion": "bends PO₄ groups"}, {"frequency_cm-1": 586, "symmetry": "Au", "relative_intensity": 14, "raman_active": false, "kinetic_energy": "O 78%, P 21%", "motion": "bends PO₄ groups"}, {"frequency_cm-1": 586, "symmetry": "Ag", "relative_intensity": null, "raman_active": true, "kinetic_energy": "O 70%, P 24%", "motion": "bends PO₄ groups"}, {"frequency_cm-1": 591, "symmetry": "Ag", "relative_intensity": null, "raman_active": true, "kinetic_energy": "O 72%, P 24%", "motion": "bends PO₄ groups"}, {"frequency_cm-1": 603, "symmetry": "Au", "relative_intensity": 3, "raman_active": false, "kinetic_energy": "O 73%, P 25%", "motion": "bends PO₄ groups"}, {"frequency_cm-1": 604, "symmetry": "Ag", "relative_intensity": null, "raman_active": true, "kinetic_energy": "O 78%, P 19%", "motion": "bends PO₄ groups"}, {"frequency_cm-1": 614, "symmetry": "Au", "relative_intensity": 10, "raman_active": false, "kinetic_energy": "O 75%, P 21%", "motion": "bends PO₄ groups"}, {"frequency_cm-1": 616, "symmetry": "Ag", "relative_intensity": null, "raman_active": true, "kinetic_energy": "O 73%, P 23%", "motion": "bends PO₄ groups"}, {"frequency_cm-1": 629, "symmetry": "Ag", "relative_intensity": null, "raman_active": true, "kinetic_energy": "O 78%, P 19%", "motion": "bends PO₄ groups"}, {"frequency_cm-1": 637, "symmetry": "Ag", "relative_intensity": null, "raman_active": true, "kinetic_energy": "O 68%, P 27%", "motion": "bends PO₄ groups"}, {"frequency_cm-1": 637, "symmetry": "Au", "relative_intensity": 6, "raman_active": false, "kinetic_energy": "O 81%, P 16%", "motion": "bends PO₄ groups"}, {"frequency_cm-1": 642, "symmetry": "Au", "relative_intensity": 1, "raman_active": false, "kinetic_energy": "O 67%, P 27%", "motion": "bends PO₄ groups"}, {"frequency_cm-1": 915, "symmetry": "Au", "relative_intensity": 100, "raman_active": false, "kinetic_energy": "O 59%, P 40%", "motion": "stretches P–O antisymmetrically"}, {"frequency_cm-1": 930, "symmetry": "Au", "relative_intensity": 30, "raman_active": false, "kinetic_energy": "O 66%, P 34%", "motion": "stretches P–O antisymmetrically"}, {"frequency_cm-1": 934, "symmetry": "Ag", "relative_intensity": null, "raman_active": true, "kinetic_energy": "O 62%, P 38%", "motion": "stretches P–O antisymmetrically"}, {"frequency_cm-1": 936, "symmetry": "Au", "relative_intensity": 56, "raman_active": false, "kinetic_energy": "O 69%, P 31%", "motion": "stretches P–O antisymmetrically"}, {"frequency_cm-1": 940, "symmetry": "Ag", "relative_intensity": null, "raman_active": true, "kinetic_energy": "O 85%", "motion": "stretches P–O"}, {"frequency_cm-1": 945, "symmetry": "Ag", "relative_intensity": null, "raman_active": true, "kinetic_energy": "O 68%, P 32%", "motion": "stretches P–O antisymmetrically"}, {"frequency_cm-1": 948, "symmetry": "Au", "relative_intensity": 26, "raman_active": false, "kinetic_energy": "O 84%, P 15%", "motion": "stretches P–O"}, {"frequency_cm-1": 958, "symmetry": "Au", "relative_intensity": 32, "raman_active": false, "kinetic_energy": "O 82%, P 17%", "motion": "stretches P–O"}, {"frequency_cm-1": 966, "symmetry": "Ag", "relative_intensity": null, "raman_active": true, "kinetic_energy": "O 70%, P 30%", "motion": "stretches P–O antisymmetrically"}, {"frequency_cm-1": 980, "symmetry": "Au", "relative_intensity": 10, "raman_active": false, "kinetic_energy": "O 78%, P 21%", "motion": "stretches P–O"}, {"frequency_cm-1": 982, "symmetry": "Ag", "relative_intensity": null, "raman_active": true, "kinetic_energy": "O 81%, P 19%", "motion": "stretches P–O"}, {"frequency_cm-1": 987, "symmetry": "Ag", "relative_intensity": null, "raman_active": true, "kinetic_energy": "O 77%, P 23%", "motion": "stretches P–O"}, {"frequency_cm-1": 1003, "symmetry": "Ag", "relative_intensity": null, "raman_active": true, "kinetic_energy": "O 66%, P 34%", "motion": "stretches P–O antisymmetrically"}, {"frequency_cm-1": 1003, "symmetry": "Au", "relative_intensity": 16, "raman_active": false, "kinetic_energy": "O 69%, P 31%", "motion": "stretches P–O antisymmetrically"}, {"frequency_cm-1": 1012, "symmetry": "Ag", "relative_intensity": null, "raman_active": true, "kinetic_energy": "O 66%, P 34%", "motion": "stretches P–O antisymmetrically"}, {"frequency_cm-1": 1021, "symmetry": "Au", "relative_intensity": 30, "raman_active": false, "kinetic_energy": "O 64%, P 36%", "motion": "stretches P–O antisymmetrically"}, {"frequency_cm-1": 1073, "symmetry": "Ag", "relative_intensity": null, "raman_active": true, "kinetic_energy": "O 78%, P 22%", "motion": "stretches P–O"}, {"frequency_cm-1": 1074, "symmetry": "Au", "relative_intensity": 25, "raman_active": false, "kinetic_energy": "O 80%, P 20%", "motion": "stretches P–O"}, {"frequency_cm-1": 1091, "symmetry": "Ag", "relative_intensity": null, "raman_active": true, "kinetic_energy": "O 69%, P 31%", "motion": "stretches P–O antisymmetrically"}, {"frequency_cm-1": 1096, "symmetry": "Au", "relative_intensity": 44, "raman_active": false, "kinetic_energy": "O 65%, P 35%", "motion": "stretches P–O antisymmetrically"}, {"frequency_cm-1": 1158, "symmetry": "Au", "relative_intensity": 90, "raman_active": false, "kinetic_energy": "O 66%, P 34%", "motion": "stretches P–O antisymmetrically"}, {"frequency_cm-1": 1166, "symmetry": "Ag", "relative_intensity": null, "raman_active": true, "kinetic_energy": "O 65%, P 35%", "motion": "stretches P–O antisymmetrically"}, {"frequency_cm-1": 1188, "symmetry": "Au", "relative_intensity": 2, "raman_active": false, "kinetic_energy": "O 62%, P 38%", "motion": "stretches P–O antisymmetrically"}, {"frequency_cm-1": 1206, "symmetry": "Ag", "relative_intensity": null, "raman_active": true, "kinetic_energy": "O 62%, P 38%", "motion": "stretches P–O antisymmetrically"}]}, "ground_state": {"method": "r²SCAN+U", "program": "dft", "energy_above_hull_meV_per_atom": 0, "magnetic_order": "antiferromagnetic"}, "notes_on_the_results": {"notes": ["The second strongest line, at 1158 cm⁻¹, is 90% as strong as the strongest, so a small error could make them change places.", "The Born charges, as means over directions and each element's atoms, are 2.31 for Ni, 3.80 for Fe, 4.15 for P and −1.96 for O. A line's dipole needn't follow from the mean Born charges, since their principal values run from 1.90 to 2.77 for Ni, from 3.20 to 4.84 for P and from −3.91 to −1.00 for O."]}, "run_times": {"this_property": ["r²SCAN+U finite-difference Γ-point phonons with their ground state (74 atoms, 18 k-points, spin-polarised): 1.8 h on 16 vCPUs (AMD EPYC).", "r²SCAN+U single point with Berry-phase polarisation, 112 runs (74 atoms, 48 k-points, spin-polarised): 69 s to 4.4 min each on 16 vCPUs (AMD EPYC), summing to 6.6 h.", "HSE06 single point (74 atoms, 8 k-points, spin-polarised): 82 min on 16 vCPUs (AMD EPYC).", "HSE06 DFPT permittivity and Born charges with their ground state (74 atoms, 8 k-points, further k-points of its own for the field's response, spin-polarised): 29 min on 32 vCPUs (AMD EPYC).", "Together these used 173 vCPU-hours."]}}